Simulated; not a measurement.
{"material": "amorphous SiO₂/largely crystalline HfO₂ with an oxide layer of 75% Te and 25% Zr", "family": "dipole layers between amorphous silica and largely crystalline hafnia", "design": {"dopant": "Te", "codopant": "Zr", "share": 25}, "added_cations_1e14_per_cm2": {"Te": 5.44, "Zr": 1.81}, "method": "Learned potentials made this structure. NEP89 quenched the two films, and PET-MAD relaxed them, and then, with every mass set to 25 u, melted the middle of the stack at 5000 K, held it at 3200 K for 4.5 ps, cooled it to 1400 K in 9 ps and then to 100 K, and relaxed it. r²SCAN at 500 eV (PAW, Γ point, dipole correction) then relaxed it for up to 12 steps, towards 0.12 eV/Å. Atoms tagged 0 stayed where the potentials put them, and those tagged 2 moved as one body. The undoped stacks' and crystalline oxides' values were calculated beforehand in the DFT code, with the same PAW files. A threshold shift is the vacuum step of a blank, which is the same stack with a layer of HfO₂, less this stack's.", "check_against_measurements": "This method missed its check: for six elements, differences between mean shifts were 0.32 V off, where 0.25 was allowed and predicting no change gives 0.44. That supports a large change's direction, and not its size. The other quantities are unchecked. No measured shift was compared for Te. No measured shift was compared for Zr.", "limits": "There is no silicon channel, gate metal or fixed charge, and the layer was put at the interface by hand. The potentials have no explicit long-range electrostatics. PET-MAD's energies favour large dipoles more than r²SCAN's do, so it probably exaggerates differences between layers. The slab's free faces can set its gap. The melt's height is fixed by an assumed volume for each oxide, which the added thickness mostly repeats.", "note": "This is one small glass. Its step scatters from glass to glass by 0.6 to 1.2 V, depending on the layer, so only the mean of many is a prediction. A state's shares are as the DFT code divides it among the atoms, and another division would give other shares.", "zero_of_the_shifts": "The blank only adds HfO₂ to HfO₂, which should shift nothing, yet its vacuum step lies 0.26 ± 0.05 V from that of the stack with no layer, for an unknown cause. So the zero of these shifts is unsure by about that much, and those from the blank were mostly more negative than the measured ones.", "threshold_shift_of_all_cells_V": {"mean": -0.697, "standard_error": 0.067, "cells": 126, "mean_from_the_stack_with_no_layer": -0.439}, "r2SCAN": {"vacuum_step_hafnia_less_silica_eV": -0.649, "slab_gap_eV": 3.697, "highest_filled_state_shares": {"Si": 0.0, "O": 0.84, "Hf": 0.03, "Te": 0.12, "Zr": 0.01}, "lowest_empty_state_shares": {"Si": 0.03, "O": 0.48, "Hf": 0.01, "Te": 0.48, "Zr": 0.01}, "threshold_shift_V": -0.967, "largest_force_left_eV_per_angstrom": 0.059, "dopants": {"Te": {"effective_coordination_number": 3.5, "oxygen_bond_angstrom": 1.935, "share_of_its_oxygens_on_Si": 0.32, "share_of_its_oxygens_on_Hf": 0.37}, "Zr": {"effective_coordination_number": 4.67, "oxygen_bond_angstrom": 2.017, "share_of_its_oxygens_on_Si": 0.11, "share_of_its_oxygens_on_Hf": 0.33}}, "Si_O_Si_bridges": 44, "oxygens_on_one_Si": 8, "O_O_bonds": 0}, "structure_from_the_learned_potentials": {"cell_angstrom": [10.5, 10.5, 30.0], "elements": "Si O Si O O O O O O Si O O O O Si Si O Si O Si O O O O Si O Si Si O O Si O O Si Si Si O O O Si O Si O O O Si Si Si Si O O O O O O O O O O O Si Si O O Si O O Si O O O O Hf O O O O O O O O O O O Hf Hf Hf O Hf O O O O O Hf Hf O O Hf O Hf O O O Hf O O O O Hf Hf O O Hf O O O O Hf Hf O O Hf Hf O O Hf O O Hf O O O Hf Hf O O O Hf O Hf O Hf O Te O O O Zr Te O Te O O O O Te O O O O O Zr O O O Te Te", "tags": "111010101100101011100001100001100000100110101101111001101110001000011100111121222112111212221112212122221211222122212111211211122111122112212222111111111111111111111111", "positions_angstrom": [[7.388, 0.284, 11.598], [2.854, 2.782, 13.056], [2.062, 8.613, 11.54], [9.895, 1.526, 6.245], [0.564, 1.77, 12.5], [2.95, 8.216, 5.523], [5.531, 7.039, 12.345], [3.954, 6.67, 8.947], [0.943, 6.739, 17.144], [10.186, 7.838, 17.011], [7.539, 0.433, 5.476], [5.524, 9.154, 5.448], [1.435, 7.111, 11.735], [8.316, 4.594, 7.888], [6.313, 8.194, 11.527], [4.426, 3.384, 8.77], [0.592, 2.533, 15.169], [7.214, 4.688, 9.022], [0.815, 9.695, 11.661], [0.412, 2.685, 6.788], [1.203, 8.597, 7.434], [1.874, 0.763, 8.412], [1.94, 2.366, 6.371], [7.529, 6.203, 9.552], [8.76, 6.932, 10.355], [10.326, 4.081, 6.223], [7.068, 9.426, 5.918], [8.041, 10.284, 8.517], [0.317, 2.795, 8.416], [5.511, 8.414, 10.118], [10.382, 0.523, 11.697], [9.375, 7.399, 7.468], [2.1, 6.208, 7.017], [9.219, 7.242, 5.851], [4.06, 9.236, 6.177], [2.875, 1.327, 7.222], [10.293, 1.005, 10.158], [3.12, 4.274, 8.442], [8.546, 5.795, 5.526], [1.678, 2.884, 11.972], [5.996, 4.317, 12.319], [1.636, 7.568, 6.244], [6.416, 9.658, 12.256], [5.764, 4.244, 8.417], [7.399, 3.657, 10.262], [6.174, 3.139, 11.195], [8.265, 1.59, 6.353], [4.174, 8.255, 9.228], [0.827, 5.78, 11.037], [4.786, 2.986, 10.335], [7.575, 10.346, 10.042], [0.289, 7.352, 5.318], [3.415, 0.221, 6.178], [9.698, 5.806, 11.058], [2.889, 8.771, 10.135], [9.588, 9.929, 8.182], [7.897, 7.824, 11.384], [6.65, 1.715, 11.803], [2.014, 2.385, 10.459], [7.849, 1.303, 7.932], [10.303, 8.498, 8.231], [2.657, 5.803, 8.492], [1.413, 5.826, 9.525], [7.112, 9.356, 7.55], [8.732, 4.411, 6.344], [4.313, 8.902, 7.728], [8.168, 8.371, 5.316], [1.003, 1.722, 9.378], [2.914, 8.866, 12.878], [9.933, 7.934, 9.733], [4.19, 2.051, 7.868], [7.878, 3.098, 5.852], [4.366, 9.964, 19.225], [6.044, 5.869, 19.232], [0.796, 5.955, 20.992], [6.557, 1.644, 16.364], [0.764, 4.251, 24.683], [6.05, 0.678, 19.097], [4.265, 4.252, 24.683], [0.765, 9.5, 24.683], [9.517, 1.842, 22.674], [4.331, 0.687, 21.015], [2.791, 7.846, 15.386], [7.765, 9.499, 24.682], [7.658, 9.901, 19.192], [4.266, 4.667, 19.357], [6.028, 7.325, 20.559], [4.266, 9.5, 24.683], [2.474, 7.374, 20.618], [6.016, 9.817, 22.863], [6.014, 1.844, 22.674], [9.516, 9.817, 22.862], [7.939, 8.434, 20.574], [6.42, 4.261, 14.928], [0.717, 4.534, 19.249], [2.514, 8.35, 24.254], [4.262, 7.06, 24.621], [4.33, 3.205, 20.823], [9.516, 3.1, 24.256], [0.587, 4.063, 17.254], [4.266, 5.685, 23.153], [7.767, 4.251, 24.684], [7.768, 7.058, 24.624], [4.267, 1.81, 24.63], [9.605, 7.272, 20.498], [2.515, 4.569, 22.865], [0.799, 8.538, 20.535], [2.529, 8.629, 18.502], [9.516, 4.564, 22.861], [6.016, 3.1, 24.256], [9.516, 8.349, 24.254], [7.72, 0.68, 21.025], [0.765, 7.058, 24.627], [4.267, 0.438, 23.158], [2.51, 7.096, 22.669], [4.212, 5.978, 21.023], [0.766, 1.809, 24.629], [9.41, 0.496, 19.152], [7.759, 4.685, 19.343], [0.782, 10.16, 19.088], [2.517, 1.847, 22.675], [5.982, 8.639, 19.042], [9.442, 1.992, 20.57], [2.515, 3.102, 24.258], [0.752, 0.692, 20.922], [7.025, 6.597, 14.462], [2.539, 2.083, 20.563], [6.017, 4.568, 22.865], [6.016, 7.093, 22.671], [6.013, 2.057, 20.574], [7.816, 5.957, 21.029], [2.541, 3.514, 19.122], [5.967, 3.357, 18.812], [7.767, 0.435, 23.156], [0.765, 5.687, 23.153], [3.967, 2.55, 15.892], [0.343, 9.058, 16.178], [7.765, 1.808, 24.625], [0.767, 0.437, 23.156], [0.823, 1.197, 17.56], [7.768, 5.684, 23.154], [9.519, 7.093, 22.671], [6.015, 8.35, 24.253], [2.516, 9.821, 22.866], [1.543, 8.916, 14.447], [8.97, 7.049, 16.257], [2.349, 0.028, 14.898], [1.214, 4.435, 11.849], [5.575, 3.446, 16.695], [5.498, 5.581, 13.668], [8.883, 0.278, 12.26], [2.825, 7.126, 17.276], [4.335, 4.855, 17.322], [0.685, 3.176, 20.749], [7.511, 4.789, 17.143], [7.607, 9.742, 17.135], [8.211, 5.408, 15.499], [2.52, 6.038, 19.042], [4.632, 10.025, 17.12], [4.144, 8.492, 20.674], [9.495, 5.829, 19.097], [9.808, 8.464, 18.482], [2.453, 1.993, 14.864], [9.396, 3.273, 18.951], [2.624, 0.582, 19.176], [7.708, 3.236, 20.783], [10.148, 2.475, 16.846], [6.167, 10.33, 16.075]]}, "structure_after_r2SCAN": {"cell_angstrom": [10.5, 10.5, 30.0], "elements": "Si O Si O O O O O O Si O O O O Si Si O Si O Si O O O O Si O Si Si O O Si O O Si Si Si O O O Si O Si O O O Si Si Si Si O O O O O O O O O O O Si Si O O Si O O Si O O O O Hf O O O O O O O O O O O Hf Hf Hf O Hf O O O O O Hf Hf O O Hf O Hf O O O Hf O O O O Hf Hf O O Hf O O O O Hf Hf O O Hf Hf O O Hf O O Hf O O O Hf Hf O O O Hf O Hf O Hf O Te O O O Zr Te O Te O O O O Te O O O O O Zr O O O Te Te", "tags": "111010101100101011100001100001100000100110101101111001101110001000011100111121222112111212221112212122221211222122212111211211122111122112212222111111111111111111111111", "positions_angstrom": [[7.401, 0.268, 11.6], [2.967, 2.72, 12.963], [2.086, 8.622, 11.58], [9.895, 1.526, 6.245], [0.576, 1.796, 12.508], [2.95, 8.216, 5.523], [5.652, 6.977, 12.418], [3.954, 6.67, 8.947], [1.096, 6.655, 17.247], [10.357, 7.766, 17.127], [7.539, 0.433, 5.476], [5.524, 9.154, 5.448], [1.452, 7.121, 11.762], [8.316, 4.594, 7.888], [6.349, 8.159, 11.558], [4.426, 3.384, 8.77], [1.052, 2.46, 15.309], [7.216, 4.683, 9.029], [0.844, 9.708, 11.706], [0.412, 2.685, 6.788], [1.203, 8.597, 7.434], [1.874, 0.763, 8.412], [1.94, 2.366, 6.371], [7.555, 6.194, 9.563], [8.793, 6.918, 10.362], [10.326, 4.081, 6.223], [7.068, 9.426, 5.918], [8.041, 10.284, 8.517], [0.317, 2.795, 8.416], [5.514, 8.368, 10.159], [10.406, 0.531, 11.718], [9.375, 7.399, 7.468], [2.1, 6.208, 7.017], [9.219, 7.242, 5.851], [4.06, 9.236, 6.177], [2.875, 1.327, 7.222], [10.316, 0.988, 10.171], [3.12, 4.274, 8.442], [8.546, 5.795, 5.526], [1.717, 2.877, 11.976], [6.016, 4.254, 12.394], [1.636, 7.568, 6.244], [6.446, 9.633, 12.269], [5.764, 4.244, 8.417], [7.395, 3.664, 10.276], [6.178, 3.133, 11.215], [8.265, 1.59, 6.353], [4.183, 8.25, 9.244], [0.865, 5.783, 11.064], [4.792, 3.003, 10.34], [7.584, 10.33, 10.042], [0.289, 7.352, 5.318], [3.415, 0.221, 6.178], [9.735, 5.799, 11.068], [2.905, 8.772, 10.16], [9.588, 9.929, 8.182], [7.938, 7.82, 11.385], [6.65, 1.692, 11.786], [2.014, 2.399, 10.447], [7.849, 1.303, 7.932], [10.303, 8.498, 8.231], [2.657, 5.803, 8.492], [1.435, 5.83, 9.546], [7.112, 9.356, 7.55], [8.732, 4.411, 6.344], [4.313, 8.902, 7.728], [8.168, 8.371, 5.316], [1.004, 1.724, 9.381], [2.964, 8.863, 12.905], [9.957, 7.924, 9.728], [4.19, 2.051, 7.868], [7.878, 3.098, 5.852], [4.698, 9.786, 19.306], [6.358, 5.703, 19.325], [1.113, 5.762, 21.107], [6.885, 1.505, 16.504], [1.08, 4.053, 24.797], [6.378, 0.494, 19.204], [4.581, 4.054, 24.797], [1.08, 9.303, 24.797], [9.832, 1.644, 22.788], [4.657, 0.492, 21.119], [2.892, 7.753, 15.427], [8.081, 9.302, 24.796], [7.992, 9.708, 19.318], [4.587, 4.474, 19.449], [6.335, 7.14, 20.668], [4.582, 9.302, 24.797], [2.788, 7.172, 20.733], [6.332, 9.62, 22.977], [6.329, 1.646, 22.788], [9.832, 9.619, 22.976], [8.237, 8.246, 20.723], [6.751, 4.224, 14.962], [1.028, 4.357, 19.414], [2.83, 8.152, 24.368], [4.578, 6.862, 24.735], [4.662, 3.012, 20.916], [9.832, 2.903, 24.37], [0.941, 3.975, 17.392], [4.582, 5.487, 23.267], [8.083, 4.053, 24.798], [8.084, 6.861, 24.738], [4.582, 1.612, 24.744], [9.901, 7.095, 20.622], [2.831, 4.371, 22.979], [1.121, 8.332, 20.575], [2.838, 8.473, 18.487], [9.832, 4.367, 22.975], [6.332, 2.902, 24.371], [9.832, 8.151, 24.368], [8.04, 0.488, 21.136], [1.081, 6.861, 24.741], [4.583, 0.24, 23.272], [2.825, 6.898, 22.784], [4.51, 5.783, 21.117], [1.082, 1.612, 24.743], [9.724, 0.337, 19.262], [8.069, 4.506, 19.45], [1.085, 10.007, 19.177], [2.833, 1.65, 22.789], [6.31, 8.46, 19.154], [9.757, 1.813, 20.686], [2.831, 2.904, 24.372], [1.067, 0.492, 21.028], [7.293, 6.535, 14.474], [2.862, 1.885, 20.686], [6.332, 4.37, 22.979], [6.332, 6.895, 22.785], [6.339, 1.867, 20.682], [8.114, 5.762, 21.136], [2.846, 3.342, 19.276], [6.312, 3.188, 18.907], [8.082, 0.237, 23.27], [1.081, 5.489, 23.268], [4.432, 2.513, 15.696], [0.538, 9.011, 16.344], [8.081, 1.611, 24.739], [1.083, 0.24, 23.271], [1.152, 1.12, 17.737], [8.084, 5.486, 23.268], [9.834, 6.895, 22.786], [6.331, 8.152, 24.367], [2.832, 9.623, 22.98], [1.709, 8.929, 14.568], [9.124, 6.998, 16.371], [2.634, -0.036, 15.034], [1.266, 4.441, 11.883], [5.96, 3.337, 16.759], [5.728, 5.544, 13.779], [8.897, 0.29, 12.262], [2.972, 6.96, 17.314], [4.65, 4.624, 17.423], [0.993, 2.98, 20.892], [7.827, 4.66, 17.19], [7.918, 9.615, 17.248], [8.484, 5.351, 15.551], [2.808, 5.889, 19.101], [4.97, 9.908, 17.206], [4.433, 8.302, 20.736], [9.798, 5.662, 19.225], [9.981, 8.327, 18.621], [2.856, 1.925, 14.802], [9.73, 3.106, 19.054], [2.941, 0.382, 19.304], [8.03, 3.055, 20.89], [10.544, 2.39, 16.948], [6.507, 10.207, 16.184]]}, "run_times": ["melt and quench of 2 cells with the learned potential PET-MAD, 64 runs (168 atoms): 2,189 to 7,628 s each on 4 vCPUs (AMD EPYC, Intel Xeon).", "r²SCAN relaxation, 128 runs (168 atoms): 124 to 956 s each on 16 vCPUs (AMD EPYC, Intel Xeon).", "HSE06 single point, 3 runs (168 atoms): 392 to 545 s each on 16 vCPUs (AMD EPYC)."]}